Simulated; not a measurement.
{"formula": "Pd6Au5In", "space_group": "Cmmm", "property": "optical response and colour of a metal", "method": {"name": "r²SCAN", "program": "dft", "known_error": "In our tests on 21 metals, its reflectance near 633 nm missed the measured one by 4 percentage points in the median, but by 19 to 28 in copper, TiN and AuAl₂, and in an earlier test by 38 in VN."}, "notes": ["The spectrum is that of independent particles, without local fields or spin–orbit coupling. The free electrons' damping isn't calculated, but taken as 0.1 eV. The transitions between bands are smeared by 0.1 eV, and their lifetimes, which would smooth peaks and dips, are left out.", "A reflectance is a flat surface's at normal incidence, and the colour is that of its mirror reflection in daylight. They and ε are means over polarisations. The film is free-standing and has that mean ε, and the sunlight is AM1.5G. The sphere is far smaller than the wavelength, and a value for a range is a mean over photon energy.", "r²SCAN puts the filled d bands of Au too high, so any transitions from them begin too low, in a true metal by some tenths of an eV.", "The lowest plasmon is taken as the first energy at which ε₁ rises through zero with an ε₂ under 2, or under 5 if that zero is sharp."], "structure": {"cell": {"a": 4.244, "b": 12.695, "c": 7.288}, "sites": [["Pd", "4k", 0, 0, 0.2556], ["Pd", "8n", 0, 0.3348, 0.2502], ["Au", "2b", 0.5, 0, 0], ["Au", "4i", 0, 0.1659, 0], ["Au", "4j", 0, 0.1697, 0.5], ["In", "2c", 0.5, 0, 0.5]], "relaxed_in": "r²SCAN", "starting_structure": "a guess, made by putting other elements into a known structure and scaling its cell"}, "values": {"unscreened_plasma_energy_of_free_electrons_eV": 5.84, "least_unscreened_plasma_energy_over_polarisations_eV": 5.64, "polarisation_of_plasmon_and_onset": "none, as they are those of the mean ε", "lowest_plasmon_eV": null, "interband_onset_eV": null, "reflectance_percent": {"450 nm": 54, "550 nm": 60, "633 nm": 62, "650 nm": 63}, "permittivity_at_633_nm": {"ε1": -7.8, "ε2": 18}, "interband_ε2": {"0.5 eV": 37, "0.75 eV": 25, "1 eV": 25, "1.25 eV": 26, "1.5 eV": 22, "2 eV": 17, "3 eV": 9.6, "5 eV": 5.1}, "plasmonic_quality_−ε1/ε2_at_633_nm": 0.44, "colour_CIELAB": {"L*": 82, "a*": 0, "b*": 5, "C*": 5}, "sunlight_absorbed_by_an_opaque_piece_percent": 35, "daylight_through_a_10_nm_film_percent": 27, "width_of_hyperbolic_range_eV": 0.0, "absorption_of_a_small_sphere_in_water_um2_per_um3": {"400 to 700 nm": 20, "700 to 1350 nm": 5.1}, "mean_interband_ε2_from_800_to_2500_nm": 26}, "ground_state": {"method": "r²SCAN", "program": "dft", "energy_above_hull_meV_per_atom": 1, "magnetic_order": "none"}, "notes_on_the_results": {"notes": ["The free electrons' plasma energy is 5.84 eV (5.9 along a, 5.6 along b and 6.0 along c). The mean ε₁ first rises through zero at 5.21 eV, but with an ε₂ of 5.0 that is too damped to count as a plasmon. With such a loss a zero counts only if its width is under a fifth of its energy, and this one's width is more than that energy. The mean ε has no plasmon up to 24 eV.", "The mean ε₂ of the transitions between bands is already over 1 at 0.3 eV, the lowest energy that is looked at, so no onset is given.", "At 633 nm, depending on the polarisation, it reflects 63% along a, 63% along b and 60% along c, a contrast of 3 points.", "The absorption of a small sphere of it in water has no strong, clear peak between 0.5 and 5 eV, but rises to 74 μm² per μm³ by 5 eV. The sphere's plasmon needs ε₁ near −3.5 and a small ε₂.", "From 7.35 eV to 8 eV, the highest that is looked at, ε₁ is negative for one polarisation and positive for another, and that is the widest of several such stretches. But to count as hyperbolic it has to be larger in size than ε₂ in both, and no such range is 0.05 eV wide. Within that stretch it comes nearest at 7.60 eV, where ε is −0.35 + 4.2i along a, −0.23 + 4.0i along b and 0.34 + 4.2i along c."]}, "run_times": {"this_property": ["r²SCAN single point with independent-particle optics (12 atoms, 300 k-points, 199 bands, k·p interpolation between the k-points): 4.8 min on 4 vCPUs (Intel Xeon)."]}}